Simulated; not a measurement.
{"kind": "a ferroelectric domain wall in a random alloy", "material": "Ga₀.₈₇₀Sc₀.₁₃₀N", "phase": "wurtzite (P6₃mc), whose non-polar parent has flat hexagonal layers. That phase is assumed, and needn't be the stable one, nor switch in practice", "condition": "on its own relaxed lattice", "wall": "180° wall on (10-10), the zigzag inversion boundary IDB*", "method": "Plane-wave PAW DFT at 0 K, with no applied field and no zero-point energy, in the DFT code, whose builds are named with the runs below. The main method is r²SCAN+rVV10, on whose forces the structures were relaxed. The periodic cell has 216 sites and two walls, and is 25 Å long. It holds one random arrangement (number 2), with the guests spread evenly over the planes, and its lattice is the single domain's, relaxed in the host's shape. The wall's energy is the mean of four walls, from two cells in which the domains have changed places, so that the alloy's local preference for either domain cancels. One wall was then put at four places, 2.8 Å apart, which climbing elastic bands join, with the wall held flat, so that all the rows of atoms in one plane reverse together. A wall that moves row by row meets lower barriers. The learned potential PET-MAD proposed starts and steps. It relaxed 6 shaken copies of each single domain, 11 of each place of the wall and several starting paths for each band, and DFT tried the lowest. A copy of a single domain in which a row had reversed wasn't counted, though in a rich alloy one can be lower. The values in r²SCAN, PBEsol, LDA and HSE06 are single points on the main method's structures, stretched as each one's lattice of the pure host is, which tend to agree better than separate relaxations would. In a rich alloy the pure host's stretch leaves the other methods under stress. The DFT code's energies are on a shifted 2×2×1 k-mesh, at a cutoff of 540 eV (510 in HSE06). Its search for lower electronic states was on for each of those points, which were closed shells, without spin.", "numerical_checks": "One arrangement in a small cell is only a sample. Along one series of AlScN the wall's energy strayed from a smooth trend by up to about 20%. Barriers hold only for the cell that is named, since in AlN eight lone defects' effects on one changed by 100% of their mean size, on average, in a cell of twice the area.", "series": ["The 180° wall on (10-10), the zigzag inversion boundary IDB*, in GaN alloyed with Sc, in arrangement 2, changing the share of its Ga that is replaced", "The 180° wall on (10-10), the zigzag inversion boundary IDB*, in GaN with about 12% of its Ga replaced, in arrangement 2, changing the guests"], "lab_check": "No measured barrier or binding energy was found, nor any directly measured wall energy, so those are unchecked. The main method met five of six marks on walls' structure and gap, which were set beforehand. At GaN's (10-10) wall one domain's Ga layers lie 7.5 pm along c from the other's N layers, against a measured 8 ± 1 (7% less), and the wall expands by 4.7 pm, against 0 ± 4, which is the miss (1.7% of the planes' spacing; Labat et al., doi:10.1021/acsnano.5b03857). That plane is lower than (11-20), as is seen. The gap there is unchanged within 0.4%, where luminescence suggests a fall of 0.55% (arXiv:1607.04036). That met its mark only barely, so small changes of a gap shouldn't be trusted. In GaN with 31% Sc, the steps between facing columns are 2% larger for the metals, and 15% smaller for N, than those imaged in a film that its authors modelled at that share (arXiv:2312.08645).", "wall_energy_mJ_per_m2": {"r²SCAN+rVV10": 277, "r²SCAN": 259, "PBEsol": 255, "LDA": 278, "HSE06": 250}, "mean_barrier_of_the_three_steps_in_both_directions_mJ_per_m2": {"r²SCAN+rVV10": 451, "r²SCAN": 447, "PBEsol": 427, "LDA": 456, "HSE06": 448}, "agreement": "The methods agree on the sign of the wall's energy, and span 10% of the largest value. The methods agree on the sign of the mean barrier to one step of the wall, and span 6% of the largest value.", "frame": "The wall lies in the xy plane, with the domain A above it and B below, and a step moves it upwards, so that B grows. From the non-polar parent, A's cations are shifted against its anions towards +x, and B's towards −x, and at a 90° wall both towards +z as well. A row is a line of atoms along x.", "steps": [{"band": 1, "cations_in_the_rows_that_reverse": {"Sc": 2, "Ga": 10}, "barrier_upwards_and_downwards_eV": {"r²SCAN+rVV10": [2.568, 2.766], "r²SCAN": [2.561, 2.747], "PBEsol": [2.446, 2.633], "LDA": [2.543, 2.754], "HSE06": [2.573, 2.75]}}, {"band": 2, "cations_in_the_rows_that_reverse": {"Ga": 10, "Sc": 2}, "barrier_upwards_and_downwards_eV": {"r²SCAN+rVV10": [2.65, 2.629], "r²SCAN": [2.629, 2.61], "PBEsol": [2.523, 2.492], "LDA": [2.648, 2.615], "HSE06": [2.628, 2.613]}}, {"band": 3, "cations_in_the_rows_that_reverse": {"Ga": 11, "Sc": 1}, "barrier_upwards_and_downwards_eV": {"r²SCAN+rVV10": [3.268, 3.103], "r²SCAN": [3.246, 3.089], "PBEsol": [3.097, 2.95], "LDA": [3.254, 3.089], "HSE06": [3.247, 3.093]}}], "in_r²SCAN+rVV10": {"lattice_Å": {"a": 3.221, "c": 5.199}, "shift_between_the_domains_as_a_share_of_the_pure_host's": 0.985, "wall's_area_in_the_cell_Å2": 100.5, "pure_host's_wall_energy_mJ_per_m2": 343, "bonds_and_charges": {"about": "An ion's neighbours are the counter-ions within 1.27 times the mean of its three shortest bonds.", "in_a_single_domain": {"Ga": {"ions_by_number_of_neighbours": {"4": 94}, "shortest_mean_longest_bond_Å": [1.913, 1.951, 1.996], "least_and_most_Bader_charge": [1.64, 1.67]}, "N": {"least_and_most_Bader_charge": [-1.75, -1.66]}, "Sc": {"ions_by_number_of_neighbours": {"4": 14}, "shortest_mean_longest_bond_Å": [2.038, 2.065, 2.087], "least_and_most_Bader_charge": [1.89, 1.91]}}, "within_2.9_Å_of_the_walls": {"Ga": {"ions_by_number_of_neighbours": {"4": 41}, "shortest_mean_longest_bond_Å": [1.894, 1.946, 2.038], "least_and_most_Bader_charge": [1.64, 1.68]}, "N": {"least_and_most_Bader_charge": [-1.74, -1.66]}, "Sc": {"ions_by_number_of_neighbours": {"4": 7}, "shortest_mean_longest_bond_Å": [2.034, 2.064, 2.118], "least_and_most_Bader_charge": [1.9, 1.91]}}}}, "gap_on_the_k-mesh,_which_misses_Γ,_in_a_single_domain_and_with_the_walls_eV": {"r²SCAN+rVV10": [3.44, 3.41], "HSE06": [4.25, 4.23]}, "structure_in_r²SCAN+rVV10": {"about": "The atoms within 2.9 Å of the plane where the domains were joined, in Å.", "cell": [[10.397, 0.0, 0.0], [0.0, 9.662, 0.0], [0.012, 1.602, 25.193]], "atoms": ["Sc -0.331 6.423 -1.866", "N 2.851 6.449 -1.885", "Ga -0.369 -0.020 -1.884", "N 2.863 0.012 -1.865", "Ga -0.354 3.254 -1.877", "N 2.877 3.210 -1.890", "Ga 4.819 6.466 -1.903", "N 7.998 6.439 -1.881", "Ga 4.832 -0.016 -1.812", "N 8.100 -0.113 -1.933", "Ga 4.834 3.222 -1.890", "N 8.112 3.354 -1.933", "Ga 2.247 8.050 -0.980", "N 0.277 8.129 -0.926", "Ga 2.197 1.636 -1.010", "N 0.159 1.612 -0.985", "Ga 2.304 4.815 -0.959", "N 0.342 4.745 -0.891", "Ga 7.431 8.029 -0.985", "N 5.443 8.029 -0.944", "Sc 7.585 1.620 -0.958", "N 5.468 1.626 -0.982", "Ga 7.402 4.858 -0.987", "N 5.417 4.847 -1.062", "Ga 0.331 8.040 1.009", "N 2.295 7.949 0.948", "Ga 0.287 1.644 0.986", "N 2.242 1.726 0.912", "Ga 0.392 4.810 1.038", "N 2.428 4.839 1.010", "Ga 5.555 8.055 0.994", "N 7.557 8.052 0.985", "Ga 5.571 1.605 0.976", "N 7.562 1.611 1.106", "Sc 5.418 4.846 0.988", "N 7.534 4.829 0.978", "Sc 2.877 9.679 1.844", "N -0.232 9.666 1.916", "Ga 2.947 3.205 1.903", "N -0.292 3.234 1.928", "Ga 2.958 6.458 1.928", "N -0.279 6.424 1.901", "Ga 8.196 9.644 1.920", "N 4.931 9.666 1.770", "Ga 8.152 3.247 1.926", "N 4.887 3.112 1.947", "Ga 8.158 6.431 1.874", "N 4.894 6.561 1.997"]}, "run_times": ["r²SCAN+rVV10 relaxation of the unit cell, with starts or steps proposed by the learned potential PET-MAD, and its Berry phases (4 atoms): 25 s on 8 vCPUs (AMD EPYC).", "r²SCAN+rVV10 relaxations and elastic bands of a clean wall in the DFT code, with starts or steps proposed by the learned potential PET-MAD (36 atoms): 317 s on 8 vCPUs (AMD EPYC).", "r²SCAN+rVV10 single points, with a search for lower electronic states (36 atoms): 57 s on 8 vCPUs (AMD EPYC).", "r²SCAN+rVV10 relaxations of the alloy's two single domains, in the DFT code, with starts or steps proposed by the learned potential PET-MAD (216 atoms): 629 s on 16 vCPUs (Intel Xeon).", "r²SCAN+rVV10 relaxations of the alloy with the wall at one place, in the DFT code, with starts or steps proposed by the learned potential PET-MAD, 5 runs (216 atoms): 239 to 384 s each on 16 vCPUs (AMD EPYC).", "r²SCAN+rVV10 elastic bands of one step of the wall, in the DFT code, with starts or steps proposed by the learned potential PET-MAD, 3 runs (216 atoms): 2,038 to 2,137 s each on 16 vCPUs (AMD EPYC).", "r²SCAN+rVV10 single points, with a search for lower electronic states (216 atoms): 2,659 s on 16 vCPUs (AMD EPYC).", "r²SCAN relaxation of the unit cell, with starts or steps proposed by the learned potential PET-MAD, and its Berry phases (4 atoms): 25 s on 8 vCPUs (AMD EPYC).", "r²SCAN single points, with a search for lower electronic states (216 atoms): 2,683 s on 16 vCPUs (AMD EPYC).", "PBEsol relaxation of the unit cell, with starts or steps proposed by the learned potential PET-MAD, and its Berry phases (4 atoms): 22 s on 8 vCPUs (AMD EPYC).", "PBEsol single points, with a search for lower electronic states (216 atoms): 733 s on 16 vCPUs (AMD EPYC).", "LDA relaxation of the unit cell, with starts or steps proposed by the learned potential PET-MAD, and its Berry phases (4 atoms): 28 s on 8 vCPUs (AMD EPYC).", "LDA single points, with a search for lower electronic states (216 atoms): 407 s on 16 vCPUs (AMD EPYC).", "HSE06 relaxation of the unit cell, with starts or steps proposed by the learned potential PET-MAD (4 atoms): 28 s on 8 vCPUs (AMD EPYC).", "HSE06 single points, with a search for lower electronic states (216 atoms): 233 s on one H200."]}